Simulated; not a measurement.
{"formula": "RbTl2Ga3F12", "space_group": "R-3m", "property": "refractive index and optical absorption", "method": {"name": "r²SCAN by independent particles, moved to HSE06's gap, without excitons, local fields, phonons or spin–orbit coupling", "program": "dft", "known_error": "In our tests on 54 crystals with direct gaps over 1.2 eV, it missed the refractive index measured below the gap by 3% on average, while Abbe numbers were about a quarter too high, and absorption near the edge was often only half the measured."}, "notes": ["The onsets rest on HSE06's gap, which is too narrow in such halides, and leave out excitons, which lower a real edge and so take back part of that error. In our tests on five, that gap lay from 1.5 eV under the measured edge of absorption to 0.3 above it.", "In our tests on five halides of Tl or Pb, HSE06's gap with the coupling was 0.4 to 1.0 eV narrower than the measured one.", "Coordinates of k are in the reciprocal axes of the conventional cell.", "The remaining notes are on the crystal's structure and ground state.", "Without spin–orbit coupling, the gap in r²SCAN of a halide of Tl or Pb is typically about 10% too narrow.", "With spin–orbit coupling a gap in r²SCAN is usually too narrow, so it needn't be nearer the real one than the gap without."], "caution": "Some of these results are doubtful; see the notes after them.", "structure": {"cell": {"a": 7.349, "c": 18.001}, "sites": [["Rb", "3a", 0, 0, 0], ["Tl", "6c", 0, 0, 0.3718], ["Ga", "9d", 0.5, 0, 0.5], ["F", "18h", 0.1247, 0.8753, 0.1487], ["F", "18h", 0.1377, 0.8623, 0.7337]], "relaxed_in": "r²SCAN", "starting_structure": "a calculated one from the Alexandria database"}, "values": {"refractive_index_at_long_wavelengths": 1.58, "electronic_permittivity": 2.5, "refractive_index_at_589_nm": 1.6, "refractive_index_at_589_nm_by_polarisation": {"across c": 1.59, "along c": 1.61}, "birefringence_at_long_wavelengths": 0.021, "birefringence_at_589_nm": 0.021, "abbe_number": 47, "onset_of_direct_absorption_at_1_per_μm_eV": 6.47, "onset_above_band_gap_eV": 0.12, "onset_of_direct_absorption_at_10_per_μm_eV": 6.58, "direct_absorption_at_589_nm_per_μm": 0, "efficiency_of_an_ideal_solar_cell_0.5_μm_thick_by_direct_absorption_percent": 0.0}, "ground_state": {"method": "r²SCAN", "program": "dft", "energy_above_hull_meV_per_atom": 7, "magnetic_order": "none"}, "notes_on_the_results": {"notes": ["Every transition is moved up by 0.74 eV, which makes the least direct gap 6.47 eV, as in HSE06. The band gap in HSE06 is 6.35 eV, and without phonons nothing is absorbed between the two.", "The transition across r²SCAN's least direct gap, at the zone-boundary point k = (0, 0, 1.5), is allowed: its Kane energy 2|p|²/m is 4.15 eV, as a mean over polarisations (0.00 across c and 12 along c).", "The polarisations' onsets lie close together: their spread, from where one reaches 1 per μm to where all do, is 0.06 eV.", "Up to 13 eV, the mean ε₂, smoothed by 0.1 eV, has peaks of 2.5 at 6.8 eV, 3.2 at 7.5 eV, 3.3 at 8.8 eV and 2.2 at 10.2 eV.", "Spin–orbit coupling, which is left out, narrows the least direct gap by 0.11 eV, and may move the onsets by as much."]}, "run_times": {"this_property": ["HSE06 single point with band energies (18 atoms, 16 k-points, bands at 3 k-points): 24 s on 16 vCPUs (Intel Xeon).", "r²SCAN single point with independent-particle optics (18 atoms, 4×4×4 k-mesh, 142 bands, k·p interpolation between the k-points): 47 s on 4 vCPUs (AMD EPYC).", "r²SCAN single point with independent-particle optics (18 atoms, 4×4×4 k-mesh, 1 k-point for the optics, 40 empty bands): 13 s on 4 vCPUs (AMD EPYC).", "Together these used 10 vCPU-minutes."]}}